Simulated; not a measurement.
{"formula": "CaHfCu4Al2", "space_group": "P-6m2", "property": "electric field gradients and quadrupole couplings", "method": {"name": "r²SCAN", "program": "dft", "known_error": "In our tests on 74 crystals, 83 quadrupole couplings of various elements lay typically 10% from the measured ones, and within 25% four times in five, though small ones can be far off."}, "notes": ["The gradients are for atoms at rest. Vzz is the tensor's principal value of largest size. A coupling is the size of eQVzz/h, for the isotope's tabulated quadrupole moment Q (Stone, IAEA, INDC(NDS)-0833, 2021). A site's number counts its element's sites in the structure's order.", "Spin–orbit coupling is left out, which can move the gradients at and beside Hf. In our tests it moved some heavy elements' by next to nothing, and Bi's in Bi₂Se₃ by over half."], "caution": "Some of these results are doubtful; see the notes after them.", "structure": {"cell": {"a": 4.231, "c": 8.504}, "sites": [["Ca", "1a", 0, 0, 0], ["Hf", "1d", "1/3", "2/3", 0.5], ["Cu", "2g", 0, 0, 0.3464], ["Cu", "2h", "1/3", "2/3", 0.1931], ["Al", "2i", "2/3", "1/3", 0.2902]], "relaxed_in": "r²SCAN", "starting_structure": "a calculated one from the Open Quantum Materials Database"}, "values": {"sites": {"Ca": {"Vzz_1e21_V_per_m2": -0.54, "asymmetry": 0.0, "isotope": "43Ca", "quadrupole_coupling_size_MHz": 0.536, "highest_NQR_line_MHz": 0.115}, "Hf": {"Vzz_1e21_V_per_m2": -12.5, "asymmetry": 0.0, "isotope": "177Hf", "quadrupole_coupling_size_MHz": 1018, "highest_NQR_line_MHz": 218}, "Cu1": {"Vzz_1e21_V_per_m2": 1.68, "asymmetry": 0.0, "Vzz_axis": "along c (towards a neighbouring Cu)", "isotope": "63Cu", "quadrupole_coupling_size_MHz": 8.94, "highest_NQR_line_MHz": 4.47}, "Cu2": {"Vzz_1e21_V_per_m2": 1.45, "asymmetry": 0.0, "Vzz_axis": "along c (towards a neighbouring Hf)", "isotope": "63Cu", "quadrupole_coupling_size_MHz": 7.74, "highest_NQR_line_MHz": 3.87}, "Al": {"Vzz_1e21_V_per_m2": 3.86, "asymmetry": 0.0, "isotope": "27Al", "quadrupole_coupling_size_MHz": 13.7, "highest_NQR_line_MHz": 4.1}}}, "ground_state": {"method": "r²SCAN", "program": "dft", "energy_above_hull_meV_per_atom": 50, "magnetic_order": "none"}, "notes_on_the_results": {"notes": ["By Löwdin's projections, Cu1's d orbitals hold 9.68 electrons, and dxy + dx²−y² − (dxz + dyz)/2 − dz² is −0.03, with z along the axis of Vzz; Cu2's d orbitals hold 9.72 electrons, and dxy + dx²−y² − (dxz + dyz)/2 − dz² is +0.02, with z along the axis of Vzz. These counts move charge from anions to cations, so they compare only between sites with like neighbours, and to about 0.03 electron. A positive imbalance makes Vzz more positive, but uneven p orbitals, which aren't counted, often outweigh it.", "At Ca, Hf and Al, a coarser mesh of k-points may change the gradient by up to a quarter, or by 0.04 × 10²¹ V/m² where it is small."]}, "run_times": {"this_property": ["r²SCAN single point with electric field gradients (8 atoms, 3,610 k-points): 24 s on 16 vCPUs (AMD EPYC).", "r²SCAN single point with electric field gradients (8 atoms, 1,800 k-points): 48 s on 4 vCPUs (AMD EPYC).", "r²SCAN single point (8 atoms, 864 k-points): 38 s on 4 vCPUs (AMD EPYC).", "Together these used 12 vCPU-minutes."]}}